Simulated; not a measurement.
{"formula": "C20H16ClNO", "space_group": "P-1", "property": "electric field gradients and quadrupole couplings", "method": {"name": "r²SCAN+rVV10", "program": "dft", "known_error": "In our tests on 74 crystals, 83 quadrupole couplings of various elements lay typically 10% from the measured ones, and within 25% four times in five, though small ones can be far off."}, "notes": ["The gradients are for atoms at rest. Vzz is the tensor's principal value of largest size. A coupling is the size of eQVzz/h, for the isotope's tabulated quadrupole moment Q (Stone, IAEA, INDC(NDS)-0833, 2021). A site's number counts its element's sites in the structure's order.", "Our tests had no ²H, and no ¹⁴N in a molecule. Where water or a CH₃, NH₃ or NH₄ group turns, a measured coupling is an average, and can be far smaller."], "caution": "The crystal's structure or ground state is in some doubt; see the notes after the results.", "structure": {"cell": {"a": 5.62, "b": 11.3, "c": 13.01, "alpha": 114.39, "beta": 100.14, "gamma": 95.87}, "sites": [["C", "2i", 0.0097, 0.2039, 0.0669], ["C", "2i", 0.0039, 0.6829, 0.3399], ["C", "2i", 0.0267, 0.6431, 0.2265], ["C", "2i", 0.0791, 0.9386, 0.1745], ["C", "2i", 0.1174, 0.0061, 0.3024], ["C", "2i", 0.1495, 0.1439, 0.8909], ["C", "2i", 0.1928, 0.2157, 0.0103], ["C", "2i", 0.2012, 0.7634, 0.4321], ["C", "2i", 0.2181, 0.878, -0.0029], ["C", "2i", 0.2337, 0.3088, 0.3984], ["C", "2i", 0.2446, 0.6865, 0.2048], ["C", "2i", 0.2493, 0.4233, 0.3826], ["C", "2i", 0.2633, 0.9477, 0.117], ["C", "2i", 0.367, 0.0953, 0.3784], ["C", "2i", 0.3918, 0.2213, 0.3606], ["C", "2i", 0.4144, 0.6337, 0.7079], ["C", "2i", 0.4234, 0.4516, 0.3279], ["C", "2i", 0.4266, 0.8046, 0.4129], ["C", "2i", 0.4299, 0.748, 0.6914], ["C", "2i", 0.4421, 0.7666, 0.2971], ["H", "2i", 0.0453, 0.2593, 0.1605], ["H", "2i", 0.0991, 0.2877, 0.4418], ["H", "2i", 0.168, 0.3488, 0.6436], ["H", "2i", 0.1265, 0.4911, 0.4132], ["H", "2i", 0.1799, 0.7957, 0.5199], ["H", "2i", 0.2147, 0.0909, 0.5129], ["H", "2i", 0.2598, 0.6572, 0.1161], ["H", "2i", 0.2906, 0.1531, 0.8464], ["H", "2i", 0.2756, 0.6111, 0.749], ["H", "2i", 0.3001, 0.8131, 0.7182], ["H", "2i", 0.3624, 0.8864, 0.9536], ["H", "2i", 0.3682, 0.2819, 0.0596], ["H", "2i", 0.3861, 0.2007, 0.719], ["H", "2i", 0.4432, 1.0085, 0.1654], ["H", "2i", 0.4325, 0.5398, 0.3138], ["H", "2i", 0.5142, 0.0428, 0.349], ["O", "2i", 0.0487, 0.0052, 0.6508], ["N", "2i", 0.3732, 0.122, 0.497], ["Cl", "2i", 0.2214, 0.4607, 0.8886]], "relaxed_in": "r²SCAN+rVV10", "starting_structure": "a measured one from the Crystallography Open Database"}, "values": {"sites": {"C1": {"Vzz_1e21_V_per_m2": 3.64, "asymmetry": 0.04}, "C2": {"Vzz_1e21_V_per_m2": 2.55, "asymmetry": 0.18}, "C3": {"Vzz_1e21_V_per_m2": 3.54, "asymmetry": 0.76}, "C4": {"Vzz_1e21_V_per_m2": 2.11, "asymmetry": 0.61}, "C5": {"Vzz_1e21_V_per_m2": 4.92, "asymmetry": 0.15}, "C6": {"Vzz_1e21_V_per_m2": 3.38, "asymmetry": 0.12}, "C7": {"Vzz_1e21_V_per_m2": 3.11, "asymmetry": 0.06}, "C8": {"Vzz_1e21_V_per_m2": 1.69, "asymmetry": 0.22}, "C9": {"Vzz_1e21_V_per_m2": 2.91, "asymmetry": 0.14}, "C10": {"Vzz_1e21_V_per_m2": 2.79, "asymmetry": 0.17}, "C11": {"Vzz_1e21_V_per_m2": 2.67, "asymmetry": 0.18}, "C12": {"Vzz_1e21_V_per_m2": 3.07, "asymmetry": 0.1}, "C13": {"Vzz_1e21_V_per_m2": 3.19, "asymmetry": 0.13}, "C14": {"Vzz_1e21_V_per_m2": 2.05, "asymmetry": 0.54}, "C15": {"Vzz_1e21_V_per_m2": 2.37, "asymmetry": 0.72}, "C16": {"Vzz_1e21_V_per_m2": 2.99, "asymmetry": 0.12}, "C17": {"Vzz_1e21_V_per_m2": 3.15, "asymmetry": 0.03}, "C18": {"Vzz_1e21_V_per_m2": -2.74, "asymmetry": 0.66}, "C19": {"Vzz_1e21_V_per_m2": 2.59, "asymmetry": 0.3}, "C20": {"Vzz_1e21_V_per_m2": 1.78, "asymmetry": 0.26}, "H1": {"Vzz_1e21_V_per_m2": 2.84, "asymmetry": 0.05, "isotope": "2H", "quadrupole_coupling_size_MHz": 0.196, "highest_NQR_line_MHz": 0.15}, "H2": {"Vzz_1e21_V_per_m2": 2.93, "asymmetry": 0.06, "isotope": "2H", "quadrupole_coupling_size_MHz": 0.202, "highest_NQR_line_MHz": 0.154}, "H3": {"Vzz_1e21_V_per_m2": 2.88, "asymmetry": 0.07, "isotope": "2H", "quadrupole_coupling_size_MHz": 0.199, "highest_NQR_line_MHz": 0.152}, "H4": {"Vzz_1e21_V_per_m2": 2.89, "asymmetry": 0.05, "isotope": "2H", "quadrupole_coupling_size_MHz": 0.2, "highest_NQR_line_MHz": 0.153}, "H5": {"Vzz_1e21_V_per_m2": 2.96, "asymmetry": 0.12, "isotope": "2H", "quadrupole_coupling_size_MHz": 0.205, "highest_NQR_line_MHz": 0.16}, "H6": {"Vzz_1e21_V_per_m2": 3.56, "asymmetry": 0.2, "isotope": "2H", "quadrupole_coupling_size_MHz": 0.246, "highest_NQR_line_MHz": 0.197}, "H7": {"Vzz_1e21_V_per_m2": 2.87, "asymmetry": 0.06, "isotope": "2H", "quadrupole_coupling_size_MHz": 0.199, "highest_NQR_line_MHz": 0.152}, "H8": {"Vzz_1e21_V_per_m2": 2.91, "asymmetry": 0.03, "isotope": "2H", "quadrupole_coupling_size_MHz": 0.201, "highest_NQR_line_MHz": 0.152}, "H9": {"Vzz_1e21_V_per_m2": 2.85, "asymmetry": 0.06, "isotope": "2H", "quadrupole_coupling_size_MHz": 0.197, "highest_NQR_line_MHz": 0.15}, "H10": {"Vzz_1e21_V_per_m2": 2.83, "asymmetry": 0.06, "isotope": "2H", "quadrupole_coupling_size_MHz": 0.196, "highest_NQR_line_MHz": 0.15}, "H11": {"Vzz_1e21_V_per_m2": 2.88, "asymmetry": 0.06, "isotope": "2H", "quadrupole_coupling_size_MHz": 0.199, "highest_NQR_line_MHz": 0.152}, "H12": {"Vzz_1e21_V_per_m2": 2.87, "asymmetry": 0.05, "isotope": "2H", "quadrupole_coupling_size_MHz": 0.199, "highest_NQR_line_MHz": 0.152}, "H13": {"Vzz_1e21_V_per_m2": 2.84, "asymmetry": 0.09, "isotope": "2H", "quadrupole_coupling_size_MHz": 0.196, "highest_NQR_line_MHz": 0.152}, "H14": {"Vzz_1e21_V_per_m2": 2.93, "asymmetry": 0.07, "isotope": "2H", "quadrupole_coupling_size_MHz": 0.203, "highest_NQR_line_MHz": 0.156}, "H15": {"Vzz_1e21_V_per_m2": 2.85, "asymmetry": 0.06, "isotope": "2H", "quadrupole_coupling_size_MHz": 0.197, "highest_NQR_line_MHz": 0.151}, "H16": {"Vzz_1e21_V_per_m2": 2.53, "asymmetry": 0.05, "isotope": "2H", "quadrupole_coupling_size_MHz": 0.175, "highest_NQR_line_MHz": 0.133}, "O": {"Vzz_1e21_V_per_m2": -17.1, "asymmetry": 0.23, "isotope": "17O", "quadrupole_coupling_size_MHz": 10.6, "highest_NQR_line_MHz": 3.14}, "N": {"Vzz_1e21_V_per_m2": -10.7, "asymmetry": 0.23, "isotope": "14N", "quadrupole_coupling_size_MHz": 5.3, "highest_NQR_line_MHz": 4.28}, "Cl": {"Vzz_1e21_V_per_m2": 34.8, "asymmetry": 0.1, "Vzz_axis": "towards a neighbouring C", "isotope": "35Cl", "quadrupole_coupling_size_MHz": 68.7, "highest_NQR_line_MHz": 34.4}}}, "ground_state": {"method": "r²SCAN+rVV10", "program": "dft", "energy_above_hull_meV_per_atom": 218, "magnetic_order": "none"}, "notes_on_the_results": {"notes": ["By Löwdin's projections, Cl's p orbital along the axis of Vzz holds 1.29 electrons, and the two across it 1.94 each on average. These counts move charge from anions to cations, so they compare only between sites with like neighbours, and to about 0.03 electron. In our tests such counts followed large changes of a gradient, but not always those of about 10%.", "The remaining notes are on the crystal's structure and ground state.", "In our tests on crystals of molecules, so narrow a gap in r²SCAN+rVV10 was typically 25 to 40% narrower than HSE06's, which may itself be too narrow."]}, "run_times": {"this_property": ["r²SCAN+rVV10 single point with electric field gradients (78 atoms, 63 k-points): 26 s on 16 vCPUs (AMD EPYC).", "r²SCAN+rVV10 single point (78 atoms, 63 k-points): 53 s on 16 vCPUs (Intel Xeon).", "Together these used 21 vCPU-minutes."]}}